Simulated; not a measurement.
{"formula": "SrZn2WN4", "space_group": "I-42m", "property": "elastic stiffness", "method": {"name": "r²SCAN, from the stresses under strains of about 1% with the atoms relaxed, at 0 K", "program": "dft", "known_error": "In our tests of r²SCAN on semiconductors and insulators without moments, the bulk modulus was typically 6% from the measured one (167 crystals), and the shear modulus 4%, mostly too high (57)."}, "notes": ["The constants are the independent ones, in Voigt's notation, with x along a and y in the plane of a and b.", "The first three moduli are a polycrystal's, as Hill's means of Reuss's and Voigt's bounds, and they give the sound speeds and the Debye temperature. The hydrostatic bulk modulus is a single crystal's, in the limit of zero pressure. The minimum conductivity is Cahill's estimate of what vibrations alone would carry in the same solid fully disordered, at high temperature, and isn't the crystal's.", "An elastically stable crystal can still have unstable vibrations.", "The values leave out spin–orbit coupling.", "The remaining notes are on the crystal's structure and ground state.", "The gap in r²SCAN is typically 20 to 30% too narrow, by our tests."], "values": {"bulk_modulus_GPa": 118, "shear_modulus_GPa": 48.2, "young_modulus_GPa": 127, "poisson_ratio": 0.32, "elastically_stable": true, "elastic_constants_GPa": {"C11": 238, "C12": 108, "C13": 99.3, "C33": 104, "C44": 60.7, "C66": 53.6}, "density_g_per_cm3": 7.02, "hydrostatic_bulk_modulus_GPa": 104, "bulk_modulus_bounds_GPa": [104, 133], "shear_modulus_bounds_GPa": [43.2, 53.3], "universal_anisotropy_index": 1.4, "bulk_over_shear_modulus": 2.45, "young_moduli_along_x_y_z_GPa": [142, 142, 47.0], "linear_compressibilities_along_x_y_z_per_TPa": [0.29, 0.29, 9.06], "longitudinal_sound_speed_km_per_s": 5.1, "transverse_sound_speed_km_per_s": 2.62, "mean_sound_speed_km_per_s": 2.94, "debye_temperature_K": 367, "minimum_lattice_thermal_conductivity_W_per_m_K": 1.0}, "structure": {"cell": {"a": 5.345, "c": 7.589}, "sites": [["Sr", "2a", 0, 0, 0], ["Zn", "4d", 0, 0.5, 0.25], ["W", "2b", 0, 0, 0.5], ["N", "8i", 0.1998, 0.1998, 0.3548]], "relaxed_in": "r²SCAN", "starting_structure": "a calculated one from the Alexandria database"}, "ground_state": {"method": "r²SCAN", "program": "dft", "energy_above_hull_meV_per_atom": 65, "magnetic_order": "none"}, "run_times": {"this_property": ["r²SCAN relaxation in a fixed cell for the elastic constants, 3 runs (8 atoms, 200 k-points, 5 steps): 21 to 27 s each on 16 vCPUs (AMD EPYC), summing to 75 s.", "r²SCAN relaxation in a fixed cell for the elastic constants, 2 runs (8 atoms, 200 k-points): 11 s (2 steps) and 21 s (5 steps) on 4 vCPUs (AMD EPYC).", "Together these used 22 vCPU-minutes."]}}